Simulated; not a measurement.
{"formula": "KGdTe4", "space_group": "P4/nbm", "property": "effective masses", "method": {"name": "r²SCAN+rVV10 without spin–orbit coupling or phonons, as the bare bands' conductivity masses, averaged over each edge's carriers at 300 K", "program": "The DFT code and BoltzTraP2 26.3.1", "known_error": "We have no test on magnets, whose masses depend strongly on the functional."}, "notes": ["A carrier's mass is the harmonic mean over directions.", "The distance to the next band is the least at one k-point, among the states within 0.1 eV of the edge.", "Spin–orbit coupling on its heavy atoms can change the masses markedly.", "The moments are held in their order, which a real crystal may have lost at 300 K. Another order, even of nearly the same energy, can halve or double a heavy mass.", "The remaining notes are on the crystal's structure and ground state.", "r²SCAN+rVV10 can choose the wrong magnetic order, or give one to a crystal that really has none."], "caution": "The crystal's structure or ground state is in some doubt; see the notes after the results.", "structure": {"origin_choice": 2, "cell": {"a": 6.85, "c": 8.642}, "sites": [["K", "2a", 0.25, 0.25, 0], ["Gd", "2b", 0.25, 0.25, 0.5], ["Te", "8m", 0.1056, 0.8944, 0.7147]], "relaxed_in": "r²SCAN+rVV10", "starting_structure": "a measured one from the Crystallography Open Database"}, "values": {"electron_mass_mₑ": 0.75, "electron_masses_by_direction_mₑ": {"in the ab plane": 0.51, "along c": 9.0}, "electron_density_of_states_mass_mₑ": 2.6, "effective_density_of_conduction_states_at_300_K_per_cm3": 1e+20, "distance_to_the_next_conduction_band_of_its_spin_eV": 0.0, "hole_mass_mₑ": 0.46, "hole_masses_by_direction_mₑ": {"in the ab plane": 0.31, "along c": 20}, "hole_density_of_states_mass_mₑ": 0.93, "effective_density_of_valence_states_at_300_K_per_cm3": 2.3e+19, "distance_to_the_next_valence_band_of_its_spin_eV": 0.62}, "ground_state": {"method": "r²SCAN+rVV10", "program": "dft", "energy_above_hull_meV_per_atom": 0, "magnetic_order": "antiferromagnetic"}, "notes_on_the_results": {"notes": ["The magnetic cell is twice as large as the crystal's primitive cell. That folds the bands, so the next band can be the same one, brought from another wavevector.", "The remaining notes are on the crystal's structure and ground state.", "In r²SCAN+rVV10, a gap as narrow as this crystal's is often half the real one, or less."]}, "run_times": {"this_property": ["r²SCAN+rVV10 single point with band energies, 7 runs (24 atoms, 4×4×4 k-mesh, spin-polarised): from 26 s (bands at 1 k-point) to 4.7 min (bands at 320 k-points) on 16 vCPUs (AMD EPYC), summing to 18 min.", "BoltzTraP2, band interpolation and Boltzmann transport (24 atoms, 18 bands, 621 irreducible k-points): 11 s on 4 vCPUs (AMD EPYC).", "Together these used 4.8 vCPU-hours."]}}